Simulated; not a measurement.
{"formula": "GaAl4Sb5", "space_group": "Imm2", "property": "point defect", "of": {"defect": "Al on Ga's site"}, "method": {"name": "r²SCAN+rVV10 supercell at one k-point, searched from several starting structures in PBEsol, corrected for its size, and set against HSE06's band edges", "program": "VASP 6.6.1, with our DFT code for the band edges and the permittivity, and pydefect 0.10.1 for the correction", "known_error": "This sort of defect wasn't checked systematically, but donors' levels deeper than 0.1 eV were 0.4 eV from measured ones on average, and anion vacancies' 0.6 eV; formation energies were 0.5 eV off for Schottky and Frenkel pairs, nearly all in halides, and a like calculation of neutral oxygen vacancies was 0.8 eV off."}, "notes": ["Charges from +2 to −2 were calculated, in a supercell of 50 atoms whose images lie 10.7 Å apart. There, at one mean-value k-point, away from Γ, VASP relaxed 13 defect structures with PBEsol, and then, with r²SCAN+rVV10, the best at each charge that the defect held. A relaxation stops, often at its first step in the second functional, once it is predicted to gain under 4 meV more in the first or 8 meV in the second, and that gain is counted. One that runs out of steps may have up to 50 meV left. The size correction (after Kumagai and Oba) uses a static permittivity of 12.2 to 12.3 by axis.", "An electron that might trap itself beside it wasn't sought. Only the nearest neighbours are listed, so longer bonds may be left out.", "The remaining notes are on the crystal's structure and ground state.", "The gap in r²SCAN+rVV10 is typically 20 to 30% too narrow, by our tests.", "With spin–orbit coupling a gap in r²SCAN+rVV10 is usually too narrow, so it needn't be nearer the real one than the gap without."], "values": {"host_band_gap_eV": 1.6, "stable_charges": [0], "transition_levels": [], "formation_energy_with_fermi_level_at_valence_band_top_eV": {"0": -0.01}, "formation_energy_with_fermi_level_in_mid_gap_eV": -0.01, "growth_for_these_energies": {"favours_the_defect": "most", "chemical_potentials_from_elements_at_0_K_eV": {"Al": -0.47, "Ga": -0.41}, "in_equilibrium_with": ["solid AlSb from the Materials Project"]}}, "structure": {"cell": {"a": 4.35, "b": 21.729, "c": 6.142}, "sites": [["Ga", "2a", 0, 0, 0], ["Al", "4d", 0, 0.1996, 0.0005], ["Al", "4d", 0, 0.4004, 0.0001], ["Sb", "2b", 0, 0.5, 0.7476], ["Sb", "4d", 0, 0.0994, 0.7503], ["Sb", "4d", 0, 0.2999, 0.7506]], "relaxed_in": "r²SCAN+rVV10", "starting_structure": "a calculated one from the Materials Project"}, "ground_state": {"method": "r²SCAN+rVV10", "program": "our DFT code", "energy_above_hull_meV_per_atom": 1, "magnetic_order": "none"}, "notes_on_the_results": {"notes": ["Aligned by the mean electrostatic potential, HSE06's valence-band top lies 0.19 eV below r²SCAN+rVV10's, and its conduction-band bottom 0.15 eV above r²SCAN+rVV10's, whose gap is 1.26 eV with the supercell's settings. These values leave out spin–orbit coupling, which narrows the ground state's gap by 0.22 eV. Unless it is said below, a deep level stays put while those edges move, so its depth changes by that edge's shift.", "The defect is neutral at every Fermi level, with no level in the gap.", "At a charge of 0, it has 4 Sb at 2.66 Å, where Ga had 4 Sb at 2.65 Å.", "These energies put the crystal 1 meV per atom above its competing phases of other formulas, which is within the functional's error, so it is taken as level with them, which narrows the chemical potentials' range or fixes them."]}, "run_times": {"this_property": ["Our DFT code, r²SCAN single point, 2 runs (10 atoms): 7 s (36 k-points) and 18 s (200 k-points) on 4 vCPUs (Intel Xeon).", "Our DFT code, r²SCAN single point with band energies, 4 runs (10 atoms): from 9 s (36 k-points, bands at 10 k-points) to 20 s (36 k-points, bands at 62 k-points) on 4 vCPUs, summing to 60 s.", "Our DFT code, HSE06 single point with band energies (10 atoms, 64 k-points, bands at 3 k-points): 2.0 min on 16 vCPUs (AMD EPYC).", "Our DFT code, r²SCAN DFPT Γ-point phonons, permittivity and Born charges with their ground state (10 atoms, 64 k-points, 432-point k-mesh for the density and further k-points of its own for the field's response): 2.0 min on 16 vCPUs (AMD EPYC).", "pydefect, finite-size charge corrections, 12 runs: 2 to 3 s each on 4 vCPUs (Intel Xeon), summing to 27 s.", "Its runs, timed or not, include those on the perfect crystal, and any on an element, but not those behind its hull of competing phases."]}}